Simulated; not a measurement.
{"series": "Hf0.5Zr0.5O2 with n Ba on cation sites and n anion vacancies, in a cell of 32 formula units, stress-free", "what_changes": "the number n", "about": "These values are gathered from the members' own records, and the series may have further members that aren't given here. A pair of members is compared in the methods that have both. The methods disagree on it if two put it in opposite orders, each by more than any stated margin, and it's otherwise too close to tell if one is within that margin. Signs are counted likewise. A percentage is null where the mean size is within the margin. Agreement between methods doesn't show that they're right.", "quantities": [{"quantity": "the monoclinic (P2₁/c) phase's energy over the polar phase's, in meV per formula unit"}, {"quantity": "the tetragonal (P4₂/nmc) phase's energy over the polar phase's, in meV per formula unit"}, {"quantity": "the polar phase's gap, in eV", "methods_and_checks": ["DFT, from structures that the learned potential PET-MAD proposed. Each semilocal functional has its own relaxations, and any other method is a single point on those of r²SCAN+rVV10. The gap counts a defect's level. The nearest checks against measurements follow. The HSE06 gap, against a film of Hf0.5Zr0.5O2: 6% too high on 1 value (mark 10%). This met our marks."], "agreement": {"margin": 0.03, "all methods": {"on_each_pair's_order": {"agree": 6, "disagree": 0}}, "PBEsol against r²SCAN+rVV10": {"on_each_pair's_order": {"agree": 6, "disagree": 0}, "mean_difference": -0.515, "mean_absolute_difference_as_percent_of_the_mean_size": 12.0}, "LDA against r²SCAN+rVV10": {"on_each_pair's_order": {"agree": 6, "disagree": 0}, "mean_difference": -0.523, "mean_absolute_difference_as_percent_of_the_mean_size": 12.2}, "HSE06 against r²SCAN+rVV10": {"on_each_pair's_order": {"agree": 6, "disagree": 0}, "mean_difference": 1.1, "mean_absolute_difference_as_percent_of_the_mean_size": 25.6}, "r²SCAN against r²SCAN+rVV10": {"on_each_pair's_order": {"agree": 3, "disagree": 0}, "mean_difference": 0.01, "mean_absolute_difference_as_percent_of_the_mean_size": 0.2}}}, {"quantity": "the barrier to uniform reversal by the tetragonal structure, in meV per formula unit"}, {"quantity": "the barrier to uniform reversal across the cation planes, in meV per formula unit"}, {"quantity": "the barrier on the lowest free path found, in meV per formula unit"}, {"quantity": "the polarisation that reverses by the tetragonal structure, in μC/cm²", "methods_and_checks": ["DFT, from structures that the learned potential PET-MAD proposed. Each semilocal functional has its own relaxations, and any other method is a single point on those of r²SCAN+rVV10. The nearest checks against measurements follow, for r²SCAN+rVV10. The polarisation by the tetragonal route, against spontaneous ones inferred from Y-doped HfO2 films: 12% off on 3 values (mark 20%). This met our marks. That polarisation, against √3 times the remanent one of (111) HfO2 films with Ce, Y or Zr: 2.1 times as large on 5 values (mark 20%); the changes are 46% off; 2 of 2 go the right way. This missed our marks. A remanent value counts only the part of a film that is polar and switches."], "agreement": {"margin": 0.3, "all methods": {"on_each_pair's_order": {"agree": 1, "disagree": 0}}, "r²SCAN against r²SCAN+rVV10": {"on_each_pair's_order": {"agree": 1, "disagree": 0}, "mean_difference": -1.65, "mean_absolute_difference_as_percent_of_the_mean_size": 3.3}, "PBEsol against r²SCAN+rVV10": {"on_each_pair's_order": {"agree": 1, "disagree": 0}, "mean_difference": 0.9, "mean_absolute_difference_as_percent_of_the_mean_size": 1.8}, "LDA against r²SCAN+rVV10": {"on_each_pair's_order": {"agree": 1, "disagree": 0}, "mean_difference": 2.8, "mean_absolute_difference_as_percent_of_the_mean_size": 5.5}}}, {"quantity": "the polarisation that reverses across the cation planes, in μC/cm²", "methods_and_checks": ["DFT, from structures that the learned potential PET-MAD proposed. Each semilocal functional has its own relaxations, and any other method is a single point on those of r²SCAN+rVV10. The nearest checks against measurements follow, for r²SCAN+rVV10. The polarisation by the tetragonal route, against spontaneous ones inferred from Y-doped HfO2 films: 12% off on 3 values (mark 20%). This met our marks. That polarisation, against √3 times the remanent one of (111) HfO2 films with Ce, Y or Zr: 2.1 times as large on 5 values (mark 20%); the changes are 46% off; 2 of 2 go the right way. This missed our marks. A remanent value counts only the part of a film that is polar and switches."], "agreement": {"margin": 0.3, "all methods": {"on_each_pair's_order": {"agree": 3, "disagree": 0}}, "r²SCAN against r²SCAN+rVV10": {"on_each_pair's_order": {"agree": 3, "disagree": 0}, "mean_difference": 1.43, "mean_absolute_difference_as_percent_of_the_mean_size": 2.2}, "PBEsol against r²SCAN+rVV10": {"on_each_pair's_order": {"agree": 3, "disagree": 0}, "mean_difference": 0.133, "mean_absolute_difference_as_percent_of_the_mean_size": 0.5}, "LDA against r²SCAN+rVV10": {"on_each_pair's_order": {"agree": 3, "disagree": 0}, "mean_difference": -0.267, "mean_absolute_difference_as_percent_of_the_mean_size": 0.4}}}]}